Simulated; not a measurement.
{"formula": "FrIBr2", "space_group": "R-3m", "property": "electric field gradients and quadrupole couplings", "method": {"name": "r²SCAN+rVV10", "program": "dft", "known_error": "In our tests on 74 crystals, 83 quadrupole couplings of various elements lay typically 10% from the measured ones, and within 25% four times in five, though small ones can be far off."}, "notes": ["The gradients are for atoms at rest. Vzz is the tensor's principal value of largest size. A coupling is the size of eQVzz/h, for the isotope's tabulated quadrupole moment Q (Stone, IAEA, INDC(NDS)-0833, 2021).", "Spin–orbit coupling is left out, which can move the gradients at and beside I. In our tests it moved some heavy elements' by next to nothing, and Bi's in Bi₂Se₃ by over half.", "We haven't compared a gradient at Fr with measurement, so the known error doesn't cover it.", "The remaining notes are on the crystal's structure and ground state.", "Nearly all the compounds of Fr from which the hull is built are copies of like elements' compounds, so a missing competing phase is likelier than usual.", "The gap of a halide in r²SCAN+rVV10 is typically 25 to 35% too narrow, by our tests.", "With spin–orbit coupling a gap in r²SCAN+rVV10 is usually too narrow, so it needn't be nearer the real one than the gap without."], "values": {"sites": {"Fr": {"Vzz_1e21_V_per_m2": 9.86, "asymmetry": 0.0}, "I": {"Vzz_1e21_V_per_m2": 162, "asymmetry": 0.0, "isotope": "127I", "quadrupole_coupling_size_MHz": 2702, "highest_NQR_line_MHz": 811}, "Br": {"Vzz_1e21_V_per_m2": 47.3, "asymmetry": 0.0, "Vzz_axis": "along c (towards a neighbouring I)", "isotope": "79Br", "quadrupole_coupling_size_MHz": 353, "highest_NQR_line_MHz": 177}}}, "structure": {"cell": {"a": 6.524, "c": 12.875}, "sites": [["Fr", "3a", 0, 0, 0], ["I", "3b", 0, 0, 0.5], ["Br", "6c", 0, 0, 0.2893]], "relaxed_in": "r²SCAN+rVV10", "starting_structure": "a guess, made by putting other elements into another crystal's structure, with its cell estimated from like compounds, by learned potentials and a fit to DFT's volumes"}, "ground_state": {"method": "r²SCAN+rVV10", "program": "dft", "energy_above_hull_meV_per_atom": 0, "magnetic_order": "none"}, "notes_on_the_results": {"notes": ["By Löwdin's projections, Br's p orbital along the axis of Vzz holds 1.53 electrons, and the two across it 1.96 each on average. These counts move charge from anions to cations, so they compare only between sites with like neighbours, and to about 0.03 electron. In our tests such counts followed large changes of a gradient, but not always those of about 10%."]}, "run_times": {"this_property": ["r²SCAN+rVV10 single point with electric field gradients (4 atoms, 7×7×7 k-mesh): 24 s on 4 vCPUs (Intel Xeon).", "r²SCAN+rVV10 single point (4 atoms, 7×7×7 k-mesh): 32 s on 4 vCPUs (Intel Xeon).", "Together these used 3.7 vCPU-minutes."]}}